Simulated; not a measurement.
{"formula": "MgAg2Au", "space_group": "F-43m", "property": "orbital make-up of the electronic states", "method": {"name": "r²SCAN, with Löwdin's projections of the states", "program": "our DFT code", "known_error": "In our tests on 61 crystals, our DFT code and VASP agreed within 0.05 eV on a centre and 1 point on a share nine times in ten, but another choice of orbitals often changes a share by 10 to 60% of itself, and typically moves a centre by 0.1 eV, or by 0.3 for an early metal's d and 0.7 for a metal's p."}, "notes": ["Our DFT code projects the states on free atoms' orbitals, made orthogonal by Löwdin's method, and our own script averages over energy, so counts and shares are approximate.", "A shell's centre is the mean energy of the middle 80% of its filled states, over all its element's atoms, and its marks are the means around their 10% and 90% points. Its count includes its share of the bonds, so a formally empty shell has one too.", "Energies are from the Fermi level, and states are counted down to −12 eV. A shell may have gaps between its marks, so its centre is a mean and needn't be a level. Weight in a distant band can pull a mark far out, and the centre too.", "Densities of states are of both spins, and are converged to about 5%, except beside narrow peaks and in dips. Those at the Fermi level are averaged over about 0.1 eV, so beside a steep edge they take in its tail.", "These states are calculated without spin–orbit coupling, which would split Au 5d."], "caution": "Some of these results are doubtful; see the notes after them.", "structure": {"cell": {"a": 6.536}, "sites": [["Mg", "4a", 0, 0, 0], ["Ag", "4b", 0.5, 0.5, 0.5], ["Ag", "4c", 0.25, 0.25, 0.25], ["Au", "4d", 0.75, 0.75, 0.75]], "relaxed_in": "r²SCAN", "starting_structure": "a calculated one from the Open Quantum Materials Database"}, "values": {"filled_shells": {"Ag 4d": {"electrons_per_atom": 9.9, "centre_eV": -4.96, "lower_mark_eV": -6.2, "upper_mark_eV": -3.6}, "Au 5d": {"electrons_per_atom": 9.8, "centre_eV": -4.7, "lower_mark_eV": -6.1, "upper_mark_eV": -3.4}}, "states_at_the_fermi_level_per_eV_per_atom": 0.27, "mean_states_per_eV_per_atom_in_ranges_from_the_fermi_level": {"−1.5 to 0 eV": 0.27, "−0.3 to 0 eV": 0.28, "0 to 0.3 eV": 0.27, "0 to 1.5 eV": 0.25}, "shares_at_the_fermi_level_percent": {"Ag 4d": 6, "Au 5d": 5, "the rest": 89}, "states_at_the_fermi_level_per_eV_per_atom_of_its_element": {"Ag 4d": 0.035, "Au 5d": 0.051}}, "ground_state": {"method": "r²SCAN", "program": "our DFT code", "energy_above_hull_meV_per_atom": 61, "magnetic_order": "none"}, "notes_on_the_results": {"notes": ["Within 1.5 eV of the Fermi level the density of states, per eV and atom and averaged over about 0.1 eV, is highest (0.30) at −0.55 eV. Within 1.5 eV of the Fermi level it is lowest (0.21) at the upper end of that range.", "The rest of the states lies in shells that aren't named, such as most elements' outer s, or in no orbital, as between the atoms. At the Fermi level it is so large that the named shells are a poor description. Most metals' empty p shells aren't projected on, so their neighbours' counts and shares take in part of that weight.", "The remaining notes are on the crystal's structure and ground state.", "Another structure of this formula, one from OQMD in space group I4/mmm, lies 21 meV per atom below the crystal."]}, "run_times": {"this_property": ["Our DFT code, r²SCAN single point with density of states (4 atoms, 10×10×10 k-mesh, 17×17×17 k-mesh for the density of states): 41 s on 4 vCPUs (Intel Xeon)."]}}